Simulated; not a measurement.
{"defect": "interstitial H", "place": "5.6 Å into the amorphous HfO₂ from interface 2, monolayer WS₂ over amorphous HfO₂", "stack": "amorphous HfO₂ on monolayer WS₂", "series": ["interstitial H in a stack of amorphous HfO₂ on monolayer WS₂, by its depth at interface 2, monolayer WS₂ over amorphous HfO₂"], "model": "The clean cell has 198 atoms and is 12.7 × 11.0 Å in the plane. It repeats 6 Å of monolayer WS₂ and 13 Å of amorphous HfO₂, with no vacuum. The periodic stack alternates unstrained monolayer WS₂ with amorphous HfO₂, whose outermost O atoms are 11 Å apart, across van der Waals gaps. One S atom has a weak bond of 2.9 Å to an exposed Hf. The oxide's faces have 2.9 hydroxyl groups per nm². The oxide was melted and quenched alone, between flat walls, on the learned potential NEP89, and then annealed on the learned potential PET-MAD, while a restraint kept the film from polarising along the normal. This one was chosen from 8 that r²SCAN+rVV10 relaxed, by their energies, gaps, built-in fields and odd coordinations. It was made with Mo, of which W then replaced all. r²SCAN+rVV10 aged it by keeping whichever of 294 local disturbances lowered it without ordering the glass further, and relaxed its atoms and its period. It is one model of many possible local structures.", "method": "Plane-wave PAW DFT in our DFT code, with waves that fade out about a cutoff of 510 eV and end at 561, the one k-point (¼, ¼, ¼) and 0.01 eV of Gaussian smearing. The meta-GGA r²SCAN and the screened hybrid HSE06 each relaxed all the atoms, at a fixed lattice. In this stack r²SCAN has rVV10 and HSE06 has D3(BJ), and the others have no dispersion. In the model that corrects for periodic images, the sheet has its bulk crystal's permittivities over one layer's spacing, and a further 0.6 Å of vacuum, with smoothed edges, parts it from the insulator on each side. That width was fitted to the far atoms' potentials in 58 charged states of such stacks with glasses, and in five with h-BN. The learned potential PET-MAD, which knows no charge, relaxed 74 starts near this site and proposed 31 forms. Rough neutral single points, and then the relaxed states' orbitals, suggested which charges could be stable with the Fermi level between about -1.3 and 3.7 eV on HSE06's scale below. No charge past ±4 was tried, nor past ±2 in a cell that differs from the clean one only by an O atom or an added H. r²SCAN relaxed the likeliest forms, and some that were built by rule, with the charge +1, 0 or −1. In each charge that it held, it also relaxed any new form among the lowest two that another learned potential found from those forms and 32 or more distortions. That search had two rounds, whose starts and forms are counted together, repeats included. The second had more and other distortions, and handed up to twice as many forms to r²SCAN. HSE06 relaxed the lowest of them and further starts, with the charge +1, 0 or −1. Each charge's lowest state was then solved again, in every functional, with a free spin and a search for lower electronic states. A charge counts only if it stays at the defect. Its periodic images are removed by this study's own solution of Komsa and Pasquarello's model, with a Gaussian charge and a fitted dipole between layers of calculated permittivity, lined up at the far atoms. As a check, HSE06 relaxed each state again in a cell of twice the area, without that search. A layer's band edges are calculated apart, in the same functional on a k-mesh, and lined up by the potential at its inner atoms. They are the bulk material's, and lack a thin layer's confinement, though a monolayer's are those of the lone sheet. A crystal's have r²SCAN's shift from spin–orbit coupling, which nothing else has, and a glass's lie in the tails of its bands. No energy has vibrations or temperature.", "known_errors": "Against 10 measured levels of dangling bonds at Si and SiC under SiO₂, HSE06 was 0.58 eV off on average (28% of the gap). That failed our check, as it did no better between like cases than predicting no change. On Si its +1/0 levels were on average 0.31 eV too low (28%), and its 0/−1 levels 0.13 eV too high (12%). On SiC those of a C adatom over a second-layer C, which may not be the measured centre, were 2.01 eV too high (62%). Against 46 measured levels of main-group defects in bulk crystals, placed in the middle of such stacks' channels, HSE06 gave a value for 43, and was 0.13 eV off on average (7% of the gap). That missed our marks, but beat predicting no change between like cases. Against 24 measured levels of transition metals placed likewise, HSE06 was 0.18 eV off on average (13% of the gap). That passed our check. Against 9 measured levels in insulators, which are less surely assigned, HSE06 gave a value for 7, and was 0.54 eV off on average (8% of the insulator's calculated gap), mostly too low. That missed our marks, but beat predicting no change between like cases. Against 36 measured valence offsets at insulators, HSE06 was 0.73 eV off on average (36% of their size), mostly too low. That missed our marks, but beat predicting no change between like cases. HSE06's isotropic hyperfine couplings were a median of 22% from 9 measured ones. That missed our marks, but beat predicting no change between like cases. A 4×4 k-mesh moved r²SCAN's formation energies of seven defects by up to 0.03 eV (about 1%) in a stack on Si that is 12 Å wide, and a Si vacancy's by 0.18 eV (about 5%) in one of 11 Å. The search for forms had one round unless the method says two, and it can miss a lower one, above all in a glass. After one round, a harder search put some charge over 0.1 eV lower in r²SCAN in 18 of 70 random defects, by 0.55 eV on average (19% of those formation energies) and up to 1.3. After two, a third round did so in 8 of 50 others, by 0.47 eV on average (23% of those formation energies) and up to 1.0. A state with fewer than two unpaired electrons had our DFT code's light search for lower electronic states, and its standard one lowered none of 180 such states. In 139 defects, VASP's r²SCAN levels on the same structures differed by 0.02 eV on average (0.8% of the first layer's HSE06 gap).", "notes": ["In charge 0 the atoms ended in different forms in HSE06 and r²SCAN, so part of their difference is one of structure.", "In HSE06's charge 0 the H is no atom or hydride, but still a proton on an anion, and each electron beyond charge +1 lies on the stack's own atoms beside it.", "The defect may have further levels in its own layer's wider gap, since a charge whose orbital lies in the bands of monolayer WS₂ can't be kept on it here.", "In charge +1 it lies 5.8 Å into the amorphous HfO₂ from interface 1, monolayer WS₂ under amorphous HfO₂.", "At a level outside the gap of monolayer WS₂, one of the two charges would in time give its carrier to those bands. It stays at the defect here, since this thin cell's gap is wider or its own atoms hold it."], "conventions": "Edges, levels and orbitals count from each functional's own valence edge of monolayer WS₂, where that layer comes nearest to the defect. A formation energy has the Fermi level there, and exchanges atoms with H₂ molecules. Atoms keep their numbers in the clean stack. The near atoms' places count from the defect's centre, with z across the layers. Each is at its periodic image nearest that, so a bond may cross the cell's edge. An IAO charge is an atom's charge in our DFT code's intrinsic atomic orbitals. A distortion leaves out any shift of the whole sheet against the film.", "band_edges_eV": {"HSE06": {"monolayer WS₂": {"valence": 0.0, "conduction": 2.07}, "amorphous HfO₂": {"valence": -1.31, "conduction": 4.25}}, "HISS": {"monolayer WS₂": {"valence": 0.0, "conduction": 2.15}, "amorphous HfO₂": {"valence": -1.75, "conduction": 4.61}}, "TASK": {"monolayer WS₂": {"valence": 0.0, "conduction": 1.78}, "amorphous HfO₂": {"valence": -0.75, "conduction": 4.57}}, "r²SCAN": {"monolayer WS₂": {"valence": 0.0, "conduction": 1.71}, "amorphous HfO₂": {"valence": -0.83, "conduction": 3.59}}}, "lowest held charges as the Fermi level rises through the gap of monolayer WS₂": {"HSE06": ["+1"], "HISS": ["+1"], "TASK": ["+1"], "r²SCAN": ["+1"]}, "charge_transition_levels": [{"charges": "+1/0", "eV": {"HSE06": 4.53, "HISS": 4.85, "TASK": 4.7, "r²SCAN": 4.27}, "against monolayer WS₂": {"over the conduction edge": ["HSE06", "HISS", "TASK", "r²SCAN"]}, "in_HSE06": {"both_charges_can_be_the_lowest": false, "mass_weighted_distortion_angstrom_root_u": 9.5, "note": "The two charges differ in their bonds, so the distortion and any relaxation energy include that rebonding, which may have a barrier.", "from the edges of monolayer WS₂, eV": {"over_valence": 4.53, "under_conduction": -2.46}, "from the edges of amorphous HfO₂, eV": {"over_valence": 5.84, "under_conduction": -0.29}, "at the fixed atoms of charge 0": {"vertical_level_eV": 1.74, "relaxation_energy_eV": 2.79}, "eV in a cell of twice the area": 4.54}}, {"charges": "+1/−1", "eV": {"HSE06": 2.62, "HISS": 2.82, "TASK": 2.54, "r²SCAN": 2.27}, "against monolayer WS₂": {"over the conduction edge": ["HSE06", "HISS", "TASK", "r²SCAN"]}, "in_HSE06": {"both_charges_can_be_the_lowest": true, "mass_weighted_distortion_angstrom_root_u": 10.2, "note": "The two charges differ in their bonds, so the distortion and any relaxation energy include that rebonding, which may have a barrier.", "from the edges of monolayer WS₂, eV": {"over_valence": 2.62, "under_conduction": -0.55}, "from the edges of amorphous HfO₂, eV": {"over_valence": 3.92, "under_conduction": 1.63}, "eV in a cell of twice the area": 2.63}}, {"charges": "0/−1", "eV": {"HSE06": 0.7, "HISS": 0.78, "TASK": 0.38, "r²SCAN": 0.28}, "against monolayer WS₂": {"in the gap": ["HSE06", "HISS", "TASK", "r²SCAN"]}, "in_HSE06": {"both_charges_can_be_the_lowest": false, "note": "The two charges differ in their bonds, so the distortion and any relaxation energy include that rebonding, which may have a barrier.", "from the edges of monolayer WS₂, eV": {"over_valence": 0.7, "under_conduction": 1.37}, "from the edges of amorphous HfO₂, eV": {"over_valence": 2.01, "under_conduction": 3.55}, "eV in a cell of twice the area": 0.73}}], "U = E(q+1) + E(q−1) − 2E(q), in eV, by q": {"0": {"HSE06": -3.83, "HISS": -4.07, "TASK": -4.32, "r²SCAN": -3.99}}, "charge_states": [{"charge": "+1", "formation_energy_eV": {"HSE06": -2.21, "HISS": -2.29, "r²SCAN": -1.83}, "in_HSE06": {"net_spin_moment_mu_B": 0, "atoms": [{"atom": "H199", "bonds_angstrom": {"O187": 0.965}, "iao_charge": 0.39}], "new_bonds_angstrom": {"Hf80–O147": 2.46, "O187–H199": 0.96}, "largest_move_of_a_host_atom_angstrom": {"within 5 Å": 0.37, "beyond": 0.16}, "included_correction_for_periodic_images_eV": 0.04, "near_atoms_angstrom": {"O119": [0.42, 0.03, 0.67], "Hf91": [0.06, 2.08, 0.14], "Hf55": [0.37, -2.05, 0.39], "O145": [0.86, -1.26, -1.49], "O184": [-1.51, 1.26, 1.35], "O164": [-1.68, -1.94, 0.58], "O108": [0.51, 1.76, -1.9], "O153": [-1.92, 0.11, -1.81], "Hf66": [0.01, 0.22, 2.72], "Hf64": [-2.75, -0.16, 0.18], "Hf83": [-0.07, -0.03, -2.8], "O133": [0.98, 2.1, 2.1], "O135": [0.39, -1.81, 2.64], "O106": [2.33, -2.37, 0.84], "O130": [3.35, 0.11, -1.0], "O175": [-1.64, 3.06, -0.63], "H199": [-2.35, -2.17, -2.01], "O187": [-2.29, -3.12, -1.86]}}, "change of HSE06's formation energy in a cell of twice the area, eV": -0.01, "higher_forms_without_the_electronic_search": {"r²SCAN": [{"eV_higher": 0.52, "net_spin_moment_mu_B": 0, "new_bonds_angstrom": {"O148–H199": 0.99}}, {"eV_higher": 0.65, "net_spin_moment_mu_B": 0, "new_bonds_angstrom": {"Hf58–O159": 2.46, "O145–H199": 1.0}}, {"eV_higher": 0.74, "net_spin_moment_mu_B": 0, "new_bonds_angstrom": {"O153–H199": 0.99}}]}}, {"charge": "0", "formation_energy_eV": {"HSE06": 2.32, "HISS": 2.56, "r²SCAN": 2.44}, "in_HSE06": {"net_spin_moment_mu_B": 1, "atoms": [{"atom": "H199", "bonds_angstrom": {"O119": 1.029, "Hf91": 2.139}, "bond_angles_degrees": [91.0], "iao_charge": 0.24}], "new_bonds_angstrom": {"Hf91–H199": 2.14, "O119–H199": 1.03}, "largest_move_of_a_host_atom_angstrom": {"within 5 Å": 0.29, "beyond": 0.11}, "hirshfeld_spins": {"Hf91": 0.24, "Hf64": 0.19, "O119": 0.11, "H199": 0.1}, "hyperfine_couplings_MHz": [{"atom": "O119", "isotope": "O-17", "isotropic": -70.9, "principal_values": [-106.5, -53.3, -53.0]}, {"atom": "H199", "isotope": "H-1", "isotropic": 26.8, "principal_values": [-0.3, 5.6, 75.3]}, {"atom": "Hf91", "isotope": "Hf-177", "isotropic": 55.5, "principal_values": [43.2, 48.3, 75.1]}, {"atom": "Hf64", "isotope": "Hf-177", "isotropic": 32.6, "principal_values": [23.8, 28.9, 45.1]}], "localised_orbitals": [{"eV": 2.12, "spin": "up", "filling": 1.0, "share_on_the_near_atoms": 0.89, "largest_shares": {"H199": 0.27, "Hf91": 0.14, "Hf64": 0.11, "O119": 0.09}}], "included_correction_for_periodic_images_eV": 0.0, "near_atoms_angstrom": {"H199": [0.0, 0.0, 0.0], "O119": [0.7, -0.08, 0.75], "O145": [0.79, -1.3, -1.46], "Hf91": [0.06, 2.13, 0.12], "O184": [-1.36, 1.16, 1.4], "Hf55": [0.39, -2.22, 0.42], "O164": [-1.61, -1.89, 0.51], "Hf64": [-2.62, -0.09, 0.04], "O108": [0.55, 1.8, -1.93], "Hf83": [-0.14, 0.0, -2.75], "Hf66": [0.06, 0.18, 2.8], "O153": [-2.05, 0.13, -2.04], "O133": [1.04, 2.04, 2.12], "O135": [0.4, -1.88, 2.67], "O130": [3.33, 0.12, -0.99], "O106": [2.34, -2.46, 0.87], "O175": [-1.63, 3.05, -0.63]}}, "change of HSE06's formation energy in a cell of twice the area, eV": -0.01, "higher_forms_without_the_electronic_search": {"r²SCAN": [{"eV_higher": 0.25, "net_spin_moment_mu_B": 1, "new_bonds_angstrom": {"Hf55–H199": 2.37}}]}}, {"charge": "−1", "formation_energy_eV": {"HSE06": 3.02, "HISS": 3.35, "r²SCAN": 2.72}, "in_HSE06": {"net_spin_moment_mu_B": 0, "atoms": [{"atom": "H199", "bonds_angstrom": {"Hf91": 1.931, "Hf64": 1.99, "Hf83": 2.164}, "bond_angles_degrees": [115.7, 119.6, 120.2], "iao_charge": -0.26}], "new_bonds_angstrom": {"Hf64–H199": 1.99, "Hf83–H199": 2.16, "Hf91–H199": 1.93, "Hf93–O130": 2.66}, "largest_move_of_a_host_atom_angstrom": {"within 5 Å": 0.52, "beyond": 0.14}, "localised_orbitals": [{"eV": -0.67, "spin": "both", "filling": 1.0, "share_on_the_near_atoms": 0.79, "largest_shares": {"H199": 0.26, "O119": 0.16, "O153": 0.14}}], "included_correction_for_periodic_images_eV": 0.04, "near_atoms_angstrom": {"H199": [-0.79, 0.48, -0.67], "O119": [0.74, -0.02, 0.87], "Hf91": [0.13, 1.98, 0.14], "O145": [0.86, -1.2, -1.43], "Hf55": [0.41, -2.04, 0.44], "O184": [-1.36, 1.24, 1.43], "O164": [-1.62, -1.85, 0.51], "Hf64": [-2.59, -0.04, 0.0], "Hf83": [-0.19, 0.0, -2.69], "O108": [0.61, 1.8, -1.96], "Hf66": [0.12, 0.2, 2.81], "O153": [-2.18, 0.0, -2.17], "O133": [1.08, 2.09, 2.17], "O135": [0.44, -1.85, 2.73], "O175": [-1.59, 3.04, -0.65], "O106": [2.34, -2.45, 0.9], "O130": [3.48, 0.19, -1.11]}}, "change of HSE06's formation energy in a cell of twice the area, eV": 0.02, "higher_forms_without_the_electronic_search": {"r²SCAN": [{"eV_higher": 0.55, "net_spin_moment_mu_B": 0, "new_bonds_angstrom": {"Hf55–H199": 1.98, "Hf64–H199": 2.01, "Hf83–H199": 2.18, "Hf93–O130": 2.41}}, {"eV_higher": 0.62, "net_spin_moment_mu_B": 0, "new_bonds_angstrom": {"Hf54–H199": 1.99, "Hf60–H199": 2.38, "Hf94–H199": 1.89}}, {"eV_higher": 0.84, "net_spin_moment_mu_B": 0, "new_bonds_angstrom": {"Hf56–H199": 1.96, "Hf60–H199": 2.07}}]}}], "agreement_of_the_functionals": {"formation_energies_of_one_sign": "3 of 3"}, "run_times": ["r²SCAN relaxation in our DFT code, 36 runs (198 to 199 atoms): 143 to 2,231 s each on 16 vCPUs (AMD EPYC, AMD EPYC 9755, AMD EPYC 9R45, Intel Xeon).", "search of the defect's forms with the learned potential PET-MAD, 2 runs (199 atoms): 293 to 330 s each on 16 vCPUs (Intel Xeon).", "r²SCAN single point with a search for lower states in our DFT code, 6 runs (198 to 199 atoms): 217 to 680 s each on 16 vCPUs (AMD EPYC, Intel Xeon, Intel Xeon 6975P-C).", "r²SCAN rough single points on the proposed forms in our DFT code, 7 runs (199 atoms): 109 to 229 s each on 16 vCPUs (AMD EPYC, Intel Xeon).", "relaxations with a learned potential, and not DFT, 6 runs (199 atoms): 5 to 16 s each on one shared H100.", "HSE06 relaxation in our DFT code, 3 runs (198 to 199 atoms): 903 to 1,190 s each on 16 vCPUs (AMD EPYC, Intel Xeon).", "HSE06 single point with a search for lower states in our DFT code (198 atoms): 57 s on one H200.", "HSE06 relaxation in our DFT code (199 atoms): 1,701 s on 32 vCPUs (Intel Xeon).", "HSE06 single point with a search for lower states in our DFT code, 4 runs (199 atoms): 1,392 to 4,589 s each on 32 vCPUs (AMD EPYC, Intel Xeon).", "HISS single point with a search for lower states in our DFT code, 3 runs (199 atoms): 1,017 to 2,133 s each on 32 vCPUs (AMD EPYC, Intel Xeon).", "HISS single point with a search for lower states in our DFT code (198 atoms): 91 s on one H100.", "TASK single point with a search for lower states in our DFT code, 4 runs (198 to 199 atoms): 602 to 1,240 s each on 16 vCPUs (AMD EPYC, AMD EPYC 9755, Intel Xeon).", "r²SCAN relaxation in our DFT code (198 atoms): 15 s on one H100.", "HSE06 relaxation in our DFT code (396 atoms): 54 s on one H200.", "HSE06 relaxation in our DFT code, 3 runs (397 atoms): 1,312 to 3,316 s each on 60 vCPUs (AMD EPYC)."]}